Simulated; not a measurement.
{"formula": "Ti3FeCo2", "space_group": "P4/mmm", "property": "magnetocrystalline anisotropy and orbital moments", "method": {"name": "r²SCAN with spin–orbit coupling, in the projected form, by second variation, summed by tetrahedra", "program": "dft", "known_error": "On 20 ferromagnetic metals in our tests, given their measured structures and orders, it had the measured easy direction for 16 and the anisotropy constant within a factor of two for 10, but another order can reverse its sign. r²SCAN has no unique form for spins that can tilt. On 60 random magnets with small cells, in the DFT code but with smearing, older PAW data and coarser k-meshes, the spin–orbit part in its multicollinear form, which we trust less, differed from the projected form's by a median of 21%, and had the other sign for 6. In the projected form, second variation came within 10% of self-consistent runs for 56 of the 58 of those that had both."}, "notes": ["The anisotropy is for 0 K, and includes the dipolar energy. We haven't tested the orbital moments against measurements.", "An element's sites are numbered as they come in the structure.", "The remaining notes are on the crystal's structure and ground state.", "r²SCAN puts the magnetic metals Cr, Fe and Co too low in energy beside many of their compounds, so one that has been made can seem unstable, most of all where that element is among its competing phases.", "r²SCAN can give a metal moments that are too large, or that the real one lacks, and can choose the wrong order."], "structure": {"cell": {"a": 2.983, "c": 8.969}, "sites": [["Ti", "1a", 0, 0, 0], ["Ti", "2g", 0, 0, 0.3365], ["Fe", "1d", 0.5, 0.5, 0.5], ["Co", "2h", 0.5, 0.5, 0.1651]], "relaxed_in": "r²SCAN", "starting_structure": "a calculated one from the Alexandria database"}, "values": {"anisotropy_constant_MJ_per_m3": -0.035, "anisotropy_energy_meV_per_magnetic_atom": -0.0058, "easy_plane_at_right_angles_to": "c", "direction_is_clear_of_the_k_point_error": true, "field_that_turns_it_out_of_the_plane_T": 0.32, "spin_magnetisation_T": 0.27, "orbital_moments_μB": {"spins along c": {"Ti1": -0.014, "Ti2": -0.014, "Fe": 0.024, "Co": 0.044}, "spins along a": {"Ti1": -0.014, "Ti2": -0.015, "Fe": 0.024, "Co": 0.044}}}, "ground_state": {"method": "r²SCAN", "program": "dft", "energy_above_hull_meV_per_atom": 2, "magnetic_order": "ferrimagnetic"}, "notes_on_the_results": {"notes": ["Spin–orbit coupling is added to the collinear state by second variation. In r²SCAN the spin moments within atomic spheres are Ti1 −0.36, Ti2 −0.54, Fe 1.52, Co 1.39 μB. The magnetic atoms are taken to be those of Fe and Co.", "The spins lie in the plane at right angles to c. Along c they cost 0.0058 meV per magnetic atom more, so K = −0.0348 MJ/m³, to within about 0.0086 from the k-points and how they are summed.", "In meV per magnetic atom, the energy along a less that along c is made of −0.0061 from spin–orbit coupling in second variation with smearing, +0.0007 from removing the smearing and −0.0003 from the dipolar fields between the atoms (without a sample's shape). Half the change in each element's spin–orbit energy is Ti −0.0016, Fe −0.0080, Co +0.0035. That splits what two elements cause together equally between them, and would add up to the first part if second order were exact.", "Orbital moments are means over a site's atoms, projected on orthogonalised (Löwdin) atomic orbitals, in second variation, and positive where parallel to the atom's spin.", "As a magnet it has no easy axis, and so no magnetic hardness.", "The dipolar part is summed over the spin density of the run without spin–orbit coupling. It leaves out each atom's field on itself, taking an atom to be all the points that lie nearest to it. With touching spheres as the atoms, it would be −0.0004 meV per magnetic atom, in place of −0.0003.", "In its projected form, r²SCAN sees the spin density only along the direction that is being tested, so a tilt of the spins away from that direction has no exchange field.", "The finest k-mesh has 3,888 points. The directions' energies are summed on it by tetrahedra, which have no smearing but converge more slowly with the k-mesh. The density, the spin and orbital moments and the elements' shares have a Gaussian smearing of 0.1 eV. The PAW data and the cutoff, of 561 eV, are the defaults of the DFT code."]}, "run_times": {"this_property": ["r²SCAN single point (6 atoms, 486 k-points, spin-polarised): 34 s on 4 vCPUs (Intel Xeon).", "NumPy and SciPy, dipolar sum over the spin density: 6 s on 4 vCPUs (Intel Xeon).", "r²SCAN single point with force-theorem magnetic anisotropy, continued from the converged state (6 atoms, 486 k-points, 3,888-point k-mesh for the non-self-consistent bands, spin-polarised): 4.6 min on 4 vCPUs (Intel Xeon).", "Together these used 21 vCPU-minutes."]}}